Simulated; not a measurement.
{"formula": "ThB4O8", "space_group": "C2/c", "property": "electric field gradients and quadrupole couplings", "method": {"name": "r²SCAN", "program": "dft", "known_error": "In our tests on 74 crystals, 83 quadrupole couplings of various elements lay typically 10% from the measured ones, and within 25% four times in five, though small ones can be far off."}, "notes": ["The gradients are for atoms at rest. Vzz is the tensor's principal value of largest size. A coupling is the size of eQVzz/h, for the isotope's tabulated quadrupole moment Q (Stone, IAEA, INDC(NDS)-0833, 2021). A site's number counts its element's sites in the structure's order.", "Spin–orbit coupling is left out, which can move the gradients at and beside Th. In our tests it moved some heavy elements' by next to nothing, and Bi's in Bi₂Se₃ by over half.", "We haven't compared a gradient at Th with measurement, so the known error doesn't cover it.", "The remaining notes are on the crystal's structure and ground state.", "The gap in r²SCAN is typically 20 to 30% too narrow, by our tests."], "caution": "Some of these results are doubtful; see the notes after them.", "structure": {"cell": {"a": 16.124, "b": 4.202, "c": 7.317, "beta": 114.66}, "sites": [["Th", "4e", 0, 0.1904, 0.25], ["B", "8f", 0.1413, 0.3104, 0.9924], ["B", "8f", 0.196, 0.1977, 0.7046], ["O", "8f", 0.0523, 0.237, 0.9873], ["O", "8f", 0.133, 0.1973, 0.798], ["O", "8f", 0.1572, 0.3504, 0.5109], ["O", "8f", 0.2161, 0.1444, 0.1676]], "relaxed_in": "r²SCAN", "starting_structure": "a calculated one from the Materials Project"}, "values": {"sites": {"Th": {"Vzz_1e21_V_per_m2": -37.6, "asymmetry": 0.66, "isotope": "229Th", "quadrupole_coupling_size_MHz": 2827, "highest_NQR_line_MHz": 792}, "B1": {"Vzz_1e21_V_per_m2": 0.65, "asymmetry": 0.1, "Vzz_axis": "towards a neighbouring O", "isotope": "11B", "quadrupole_coupling_size_MHz": 0.641, "highest_NQR_line_MHz": 0.321}, "B2": {"Vzz_1e21_V_per_m2": -0.7, "asymmetry": 0.88, "Vzz_axis": "at 33° to its shortest bond (to O)", "isotope": "11B", "quadrupole_coupling_size_MHz": 0.685, "highest_NQR_line_MHz": 0.384}, "O1": {"Vzz_1e21_V_per_m2": 4.9, "asymmetry": 0.16, "isotope": "17O", "quadrupole_coupling_size_MHz": 3.03, "highest_NQR_line_MHz": 0.904}, "O2": {"Vzz_1e21_V_per_m2": 9.36, "asymmetry": 0.65, "isotope": "17O", "quadrupole_coupling_size_MHz": 5.79, "highest_NQR_line_MHz": 1.62}, "O3": {"Vzz_1e21_V_per_m2": 8.91, "asymmetry": 0.93, "isotope": "17O", "quadrupole_coupling_size_MHz": 5.51, "highest_NQR_line_MHz": 1.47}, "O4": {"Vzz_1e21_V_per_m2": -13.5, "asymmetry": 0.08, "isotope": "17O", "quadrupole_coupling_size_MHz": 8.36, "highest_NQR_line_MHz": 2.5}}}, "ground_state": {"method": "r²SCAN", "program": "dft", "energy_above_hull_meV_per_atom": 0, "magnetic_order": "none"}, "notes_on_the_results": {"notes": ["By Löwdin's projections, B1's p orbital along the axis of Vzz holds 0.59 electrons, and the two across it 0.60 each on average; B2's p orbital along the axis of Vzz holds 0.60 electrons, and the two across it 0.57 each on average. These counts move charge from anions to cations, so they compare only between sites with like neighbours, and to about 0.03 electron. In our tests an imbalance of under 0.2 electron followed the gradient poorly.", "Where the asymmetry is near 1, Vzz's sign and axis say little."]}, "run_times": {"this_property": ["r²SCAN single point with electric field gradients (26 atoms, 160 k-points): 8 s on 16 vCPUs (AMD EPYC).", "r²SCAN single point (26 atoms, 160 k-points): 12 s on 16 vCPUs (AMD EPYC).", "Together these used 5.3 vCPU-minutes."]}}